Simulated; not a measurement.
{"material": "amorphous SrTiO₃", "defect": "interstitial C", "method": "These results are calculated by density functional theory, in the hybrid HSE06 unless a key names another functional. The film is modelled by 6 periodic cells, with no surface, which were chosen from 8 for a low energy and a wide gap. First the learned potential PET-MAD-S 1.6 quenched them from the melt at about 60 K/ps, with springs to keep hot anions from pairing. r²SCAN then aged each by keeping whichever of over 100 local disturbances lowered it, and r²SCAN+rVV10 relaxed it to zero stress. Plain r²SCAN then relaxed its atoms once more. Each site is a random hollow of a cell. The film only relaxes about the defect, and isn't melted or annealed with it, so an impurity that was there during growth may be bonded otherwise. The search can move the defect by a bond or more, and to another place at each charge. Our plane-wave PAW DFT code relaxed each charge at fixed volume and spin, first in r²SCAN (500 eV) from distorted starts and from the neighbouring charges' structures, and then in HSE06 (450 eV) from the best of those, at Γ. Spin–orbit coupling and zero-point motion are left out. Charged cells have Kumagai and Oba's correction, and vertical levels that of Gake et al., both in our own code, with the film's dielectric constants from perturbation theory in r²SCAN, at Γ in one to three of its cells. A carrier that is trapped away from the defect gets a point charge of its own, even in a neutral cell. Where such a neutral has one pair and no spin, the defect's point charge is shifted by the dipole of the ions' moves. With a distant carrier the correction is rough, and can be off by more than the error stated below.", "known_error": "In our tests, mostly on vacancies, H and main-group guests in oxides and nitrides, a site's thermodynamic level in HSE06 moved by 0.05 eV in VASP at the same structures (root mean square), by 0.2 in a cell four times as large, and by 0.2 with 60% more starts, which moved a mean of six sites by 0.1. Most hardly moved, and a few by 1 eV or more. Those starts moved HSE06's vertical levels by 0.4 eV, and formation energies in both HSE06 and r²SCAN by 0.2, apart from two sites in Si₃N₄. Where we compared them, HSE06's gaps of such cells lay from about 1.5 eV under measured ones (SiO₂ and AlN) to about 1 over (Nb₂O₅), so whether a level near an edge is in a real film's gap isn't settled.", "check_against_measurements": "In HSE06, eleven vertical levels in amorphous oxides were 0.9 eV from measured absorption, photoemission and detrapping energies (root mean square), which misses our bar of 0.6, though an absorption also has the attraction that these leave out. The error in a change was 1.2 eV, against 2.1 for predicting none. HSE06's thermodynamic levels in two silicate glasses failed against redox potentials in melts: under 80% of pairs were in order, and changes were worse than predicting none. A melt compensates each charge and these cells don't, and the errors follow the defect's charge, by about 1 eV for each unit.", "definitions": "A level is the Fermi level at which two relaxed charges are equal in energy, whatever barrier lies between them. A vertical level keeps the atoms of its first charge, and has no attraction between electron and hole. Each method's edges are its own highest filled and lowest empty levels of the same cell with nothing added. They can be tail states, and they and the film's own traps can lie on the miscoordinated atoms that a fast quench leaves. U is the level at which a charge gains an electron less that at which it loses one. It is given only at sites where every carrier is on or beside the defect, and the spin on the C changes in both steps with no bond between anions made or broken, so its mean needn't be the difference of the mean levels. A carrier counts as spread if under about half of it lies in a sphere of 15 atoms' volume. So small a cell can't hold a shallow, hydrogen-like state. A state with no unpaired electron is spin-restricted. Some vertical levels' final states were also tried with two unpaired electrons, of parallel or opposed spins, and the lowest that is on or beside the defect counts. Each method has its own state of each charge, which is the lowest that it found before any correction, except that one with a spread carrier has to be 0.7 eV lower to count, and one with a carrier trapped elsewhere 0.5 eV. Charges that weren't tried can be lower, as the film itself can trap further carriers. A bond is any contact within 0.45 Å of the covalent radii's sum that no third atom bridges at over 80°. But two cations, or two anions, that have two N or O neighbours in common count as bonded only if they share a filled orbital near the gap. Formation energies have the Fermi level at the method's own valence edge, and exchange atoms with graphite. They leave out what the glass itself gained, where undoing the defect shows a gain. If the C held all the change, its formal valence would be the charge. An atom's spin or share is that in its Voronoi cell. Where a state lists contacts between the film's cations, two that have an N or O neighbour in common appear only if they share a filled orbital near the gap. A real bond can be missing from that list.", "charges_tried": ["+4", "+3", "+2", "+1", "0", "−1", "−2", "−3", "−4"], "site": "5 of 6", "place_angstrom": [8.13, 0.91, 1.32], "the_host_cells_atoms_by_number_of_bonds_in_r2scan": {"O": {"3": 14, "4": 40, "5": 9}, "Sr": {"4": 1, "6": 6, "7": 7, "8": 6, "9": 1}, "Ti": {"4": 6, "5": 13, "6": 2}}, "structure_before_relaxing_made_from_the_r2scan_host": {"lattice_angstrom": [[11.443, -0.013, 0.258], [-0.013, 11.755, 0.072], [0.257, 0.072, 11.609]], "positions_angstrom": {"O1": [4.34, 10.7, 6.06], "O2": [10.45, 4.38, 7.24], "O3": [7.35, 6.31, 5.52], "O4": [7.65, 3.07, 11.07], "O5": [8.43, 11.63, 3.08], "O6": [7.94, 4.73, 8.48], "O7": [0.7, 8.06, 2.17], "O8": [5.87, 0.9, 9.44], "O9": [1.6, 5.86, 6.23], "O10": [5.64, 9.7, 1.68], "O11": [1.73, 10.76, 7.33], "O12": [8.86, 8.79, 3.14], "O13": [4.1, 3.38, 1.82], "O14": [6.1, 6.74, 1.42], "O15": [4.25, 10.27, 8.9], "O16": [2.01, 8.02, 4.52], "O17": [1.62, 9.99, 0.01], "O18": [11.07, 3.3, 2.22], "O19": [4.12, 8.38, 11.64], "O20": [3.61, 1.68, 7.8], "O21": [8.29, 1.1, 8.62], "O22": [6.29, 0.63, 0.4], "O23": [1.92, 2.21, 3.44], "O24": [10.92, 5.05, 10.88], "O25": [8.32, 4.06, 1.99], "O26": [9.1, 7.48, 9.55], "O27": [6.93, 8.7, 7.88], "O28": [6.78, 1.25, 5.83], "O29": [1.42, 7.29, 11.26], "O30": [10.83, 2.08, 9.35], "O31": [1.5, 4.2, 8.92], "O32": [3.28, 1.31, 10.6], "O33": [2.77, 9.96, 2.52], "O34": [6.41, 3.87, 4.33], "O35": [11.38, 11.18, 10.35], "O36": [10.83, 11.77, 7.63], "O37": [3.12, 6.99, 1.96], "O38": [9.72, 2.62, 4.62], "O39": [10.05, 9.52, 0.48], "O40": [3.29, 8.16, 7.22], "O41": [9.75, 6.94, 1.4], "O42": [9.05, 0.6, 10.99], "O43": [6.82, 9.38, 10.59], "O44": [9.16, 10.25, 9.05], "O45": [3.76, 3.14, 5.32], "O46": [4.75, 3.79, 9.49], "O47": [4.45, 5.95, 5.08], "O48": [1.23, 6.91, 8.7], "O49": [-0.01, 8.61, 6.85], "O50": [5.95, 3.65, 6.85], "O51": [1.03, 10.86, 4.77], "O52": [1.07, 2.55, 6.78], "O53": [9.89, 10.51, 5.44], "O54": [0.07, 0.87, 0.72], "O55": [2.14, 4.75, 11.5], "O56": [11.34, 10.33, 2.57], "O57": [6.95, 10.01, 5.02], "O58": [4.85, 1.55, 3.76], "O59": [4.7, 8.03, 3.62], "O60": [6.16, 5.99, 10.2], "O61": [2.41, 4.99, 3.53], "O62": [5.42, 6.05, 7.55], "O63": [10.15, 5.37, 3.9], "Sr64": [5.04, 10.84, 3.7], "Sr65": [5.62, 8.16, 5.9], "Sr66": [10.92, 0.76, 3.5], "Sr67": [7.92, 6.43, 3.09], "Sr68": [4.25, 5.22, 0.27], "Sr69": [1.53, 0.77, 8.87], "Sr70": [3.31, 4.34, 7.3], "Sr71": [9.17, 6.46, 7.28], "Sr72": [0.46, 4.13, 4.95], "Sr73": [6.42, 2.5, 1.97], "Sr74": [8.48, 2.77, 6.85], "Sr75": [2.6, 0.95, 5.59], "Sr76": [4.97, 7.93, 9.34], "Sr77": [6.53, 11.28, 7.51], "Sr78": [7.78, 10.48, 0.9], "Sr79": [8.44, 5.74, 11.17], "Sr80": [11.22, 8.72, 9.87], "Sr81": [4.69, 10.92, 11.26], "Sr82": [1.95, 2.4, 0.84], "Sr83": [0.48, 5.67, 1.74], "Sr84": [10.16, 2.73, 11.69], "Ti85": [7.4, 1.41, 10.54], "Ti86": [1.54, 7.42, 6.98], "Ti87": [4.41, 1.97, 9.35], "Ti88": [3.33, 3.31, 3.5], "Ti89": [9.64, 3.79, 3.23], "Ti90": [9.81, 0.26, 9.21], "Ti91": [7.98, 8.91, 9.33], "Ti92": [11.54, 3.4, 8.27], "Ti93": [1.34, 9.54, 3.39], "Ti94": [11.37, 10.42, 6.56], "Ti95": [3.36, 10.01, 7.39], "Ti96": [6.2, 4.89, 8.77], "Ti97": [5.63, 2.43, 5.22], "Ti98": [8.51, 10.29, 4.24], "Ti99": [2.12, 8.31, 0.69], "Ti100": [4.94, 8.05, 1.75], "Ti101": [3.2, 6.8, 3.87], "Ti102": [0.03, 10.91, 0.3], "Ti103": [1.11, 5.52, 10.19], "Ti104": [10.31, 8.51, 1.99], "Ti105": [5.98, 5.17, 5.72], "C106": [8.13, 0.91, 1.32]}}, "gap_in_hse06_ev": 4.97, "gap_in_r2scan_ev": 3.64, "levels": [{"charges": "+4/+3", "above_valence_edge_in_hse06_ev": 3.42, "below_conduction_edge_in_hse06_ev": 1.55, "above_valence_edge_in_r2scan_ev": 2.81, "notes_on_hse06": ["Here the spin changes on the atoms beside the C, and hardly on the C itself."]}, {"charges": "+3/+2", "above_valence_edge_in_hse06_ev": 3.0, "below_conduction_edge_in_hse06_ev": 1.97, "above_valence_edge_in_r2scan_ev": 1.9, "notes_on_hse06": ["Here the spin changes on the atoms beside the C, and hardly on the C itself."]}, {"charges": "+2/+1", "above_valence_edge_in_hse06_ev": 3.93, "below_conduction_edge_in_hse06_ev": 1.04, "above_valence_edge_in_r2scan_ev": 3.72, "notes_on_hse06": ["Here a carrier lies mainly on the film's atoms beyond the defect's first neighbours at charge +1, in a trap that the film has anyway or that the defect made."]}, {"charges": "+1/0", "above_valence_edge_in_hse06_ev": 3.81, "below_conduction_edge_in_hse06_ev": 1.15, "above_valence_edge_in_r2scan_ev": 2.39, "notes_on_hse06": ["Here a carrier lies mainly on the film's atoms beyond the defect's first neighbours at charge +1, in a trap that the film has anyway or that the defect made."]}, {"charges": "0/−1", "above_valence_edge_in_hse06_ev": 3.8, "below_conduction_edge_in_hse06_ev": 1.16, "above_valence_edge_in_r2scan_ev": 3.05}, {"charges": "−1/−2", "above_valence_edge_in_hse06_ev": 4.58, "below_conduction_edge_in_hse06_ev": 0.39, "above_valence_edge_in_r2scan_ev": 3.81}, {"charges": "−2/−3", "above_valence_edge_in_hse06_ev": null, "below_conduction_edge_in_hse06_ev": null, "above_valence_edge_in_r2scan_ev": 3.85, "notes_on_hse06": ["Here there is no value, as our model of point charges can't reliably place the carriers of charge −3."]}, {"charges": "−3/−4", "above_valence_edge_in_hse06_ev": null, "below_conduction_edge_in_hse06_ev": null, "above_valence_edge_in_r2scan_ev": 4.15, "notes_on_hse06": ["Here there is no value, as our model of point charges can't reliably place the carriers of charge −3 and −4."]}, {"charges": "+4/+2", "above_valence_edge_in_hse06_ev": 3.21, "below_conduction_edge_in_hse06_ev": 1.76, "above_valence_edge_in_r2scan_ev": 2.35}, {"charges": "+2/0", "above_valence_edge_in_hse06_ev": 3.87, "below_conduction_edge_in_hse06_ev": 1.1, "above_valence_edge_in_r2scan_ev": 3.06}, {"charges": "+1/−1", "above_valence_edge_in_hse06_ev": 3.81, "below_conduction_edge_in_hse06_ev": 1.16, "above_valence_edge_in_r2scan_ev": 2.72, "notes_on_hse06": ["Here a carrier lies mainly on the film's atoms beyond the defect's first neighbours at charge +1, in a trap that the film has anyway or that the defect made."]}, {"charges": "−1/−3", "above_valence_edge_in_hse06_ev": null, "below_conduction_edge_in_hse06_ev": null, "above_valence_edge_in_r2scan_ev": 3.83, "notes_on_hse06": ["Here there is no value, as our model of point charges can't reliably place the carriers of charge −3."]}, {"charges": "+2/−1", "above_valence_edge_in_hse06_ev": 3.85, "below_conduction_edge_in_hse06_ev": 1.12, "above_valence_edge_in_r2scan_ev": 3.05}], "vertical_levels": [{"from_charge": "+3", "to_charge": "+4", "above_valence_edge_in_hse06_ev": 2.0, "below_conduction_edge_in_hse06_ev": 2.97}, {"from_charge": "+2", "to_charge": "+3", "above_valence_edge_in_hse06_ev": 0.54, "below_conduction_edge_in_hse06_ev": 4.43}, {"from_charge": "0", "to_charge": "+1", "above_valence_edge_in_hse06_ev": 1.8, "below_conduction_edge_in_hse06_ev": 3.17}, {"from_charge": "0", "to_charge": "−1", "above_valence_edge_in_hse06_ev": 4.8, "below_conduction_edge_in_hse06_ev": 0.16}, {"from_charge": "−1", "to_charge": "0", "above_valence_edge_in_hse06_ev": 2.72, "below_conduction_edge_in_hse06_ev": 2.24}, {"from_charge": "−2", "to_charge": "−1", "above_valence_edge_in_hse06_ev": 3.55, "below_conduction_edge_in_hse06_ev": 1.42}], "u_by_charge_in_hse06_ev": {"−1": 0.77}, "states_in_hse06": [{"charge": "+4", "unpaired_electrons": 0, "lowest_of_the_charges_tried_at_fermi_levels": "unknown, as one charge has no reliable energy", "formation_energy_in_r2scan_ev": -7.54, "correction_included_in_hse06_ev": 1.79, "bonds_of_the_added_C": "O at 1.23, O at 1.30, O at 1.32 Å", "unpaired_electrons_tried_in_either_method": [0], "starts": {"HSE06": 1, "r²SCAN": 15}, "largest_force_ev_per_angstrom": 0.028, "relaxed_positions_of_atoms_that_moved_over_0.15_angstrom": {"O1": [4.27, 10.55, 6.03], "O3": [7.33, 6.58, 5.47], "O4": [7.72, 3.49, 10.07], "O6": [7.55, 4.96, 7.55], "O8": [5.89, 0.81, 9.94], "O10": [5.65, 9.78, 1.46], "O13": [3.98, 3.02, 1.74], "O16": [2.23, 8.03, 4.47], "O20": [3.87, 1.71, 7.67], "O21": [8.35, 1.01, 8.26], "O22": [5.12, 1.15, 1.17], "O23": [1.83, 2.29, 3.65], "O24": [10.9, 5.16, 11.04], "O25": [8.16, 3.88, 2.19], "O26": [9.29, 7.45, 9.2], "O28": [6.1, 1.05, 5.65], "O31": [1.34, 4.14, 9.05], "O32": [3.2, 1.35, 10.44], "O34": [6.43, 3.65, 5.42], "O35": [11.23, 11.24, 10.41], "O36": [10.78, 11.54, 7.75], "O38": [9.46, 2.5, 4.44], "O42": [8.66, 0.91, 10.82], "O43": [7.18, 8.58, 10.72], "O44": [8.9, 10.33, 9.4], "O46": [4.67, 3.73, 9.78], "O47": [4.63, 6.04, 5.07], "O50": [6.24, 2.62, 8.02], "O58": [4.61, 1.62, 3.28], "O59": [4.85, 8.12, 3.48], "O60": [6.28, 5.85, 10.16], "O61": [2.57, 4.96, 3.51], "O62": [5.16, 5.48, 7.68], "O63": [10.08, 5.34, 4.04], "Sr64": [4.98, 10.7, 3.59], "Sr65": [5.61, 8.28, 5.8], "Sr68": [4.37, 5.11, 0.29], "Sr70": [3.05, 4.42, 7.42], "Sr71": [9.37, 6.49, 6.94], "Sr73": [7.18, 1.94, 3.53], "Sr74": [8.54, 2.86, 6.71], "Sr78": [7.75, 10.49, 0.5], "Sr79": [8.44, 6.28, 11.24], "Sr81": [4.31, 10.95, 11.32], "Sr82": [1.71, 2.5, 0.61], "Sr84": [9.9, 2.89, 11.65], "Ti85": [7.48, 1.73, 9.7], "Ti88": [3.25, 3.3, 3.7], "Ti91": [8.03, 8.74, 9.22], "Ti96": [6.36, 4.56, 8.96], "Ti97": [5.34, 2.39, 6.4], "Ti100": [5.0, 8.09, 1.58], "Ti101": [3.44, 6.84, 3.84], "Ti105": [6.21, 5.35, 6.11], "C106": [4.59, 1.88, 2.01]}}, {"charge": "+3", "unpaired_electrons": 1, "carriers": "on or beside the defect", "lowest_of_the_charges_tried_at_fermi_levels": "unknown, as one charge has no reliable energy", "formation_energy_in_r2scan_ev": -4.74, "correction_included_in_hse06_ev": 0.98, "bonds_of_the_added_C": "O at 1.25, O at 1.29, O at 1.30 Å", "atoms_with_most_spin": [{"atom": "Ti88", "spin": 0.85, "from_the_added_atom_angstrom": 2.7, "bonds": "O at 1.88, O at 1.88, O at 1.94, O at 2.24, O at 2.24 Å"}], "other_minima": [{"uncorrected_energy_over_this_in_hse06_ev": 0.72, "unpaired_electrons": 1}], "unpaired_electrons_tried_in_either_method": [1], "starts": {"HSE06": 2, "r²SCAN": 24}, "largest_force_ev_per_angstrom": 0.033, "relaxed_positions_of_atoms_that_moved_over_0.15_angstrom": {"O1": [4.28, 10.54, 6.01], "O3": [7.32, 6.57, 5.47], "O4": [7.72, 3.51, 10.1], "O6": [7.55, 4.96, 7.57], "O8": [5.9, 0.84, 10.02], "O10": [5.67, 9.74, 1.43], "O13": [4.04, 2.91, 1.72], "O16": [2.23, 8.03, 4.46], "O20": [3.89, 1.63, 7.74], "O21": [8.33, 1.0, 8.27], "O22": [5.03, 0.91, 1.35], "O23": [1.84, 2.25, 3.6], "O24": [10.88, 5.16, 11.07], "O25": [8.12, 3.91, 2.25], "O26": [9.31, 7.44, 9.17], "O28": [6.12, 1.06, 5.7], "O31": [1.29, 4.13, 9.06], "O34": [6.45, 3.65, 5.45], "O35": [11.22, 11.24, 10.41], "O36": [10.77, 11.53, 7.74], "O38": [9.44, 2.48, 4.45], "O42": [8.67, 0.92, 10.83], "O43": [7.2, 8.55, 10.7], "O44": [8.88, 10.33, 9.39], "O45": [3.8, 3.07, 5.57], "O46": [4.63, 3.76, 9.76], "O47": [4.63, 6.0, 5.03], "O50": [6.25, 2.64, 8.08], "O58": [4.6, 1.63, 3.39], "O59": [4.86, 8.1, 3.45], "O60": [6.25, 5.84, 10.17], "O61": [2.52, 5.09, 3.46], "O62": [5.16, 5.51, 7.67], "O63": [10.08, 5.34, 4.08], "Sr64": [4.99, 10.7, 3.54], "Sr65": [5.59, 8.28, 5.77], "Sr68": [4.36, 5.04, 0.31], "Sr70": [3.06, 4.42, 7.5], "Sr71": [9.39, 6.46, 6.89], "Sr73": [7.15, 1.94, 3.56], "Sr74": [8.53, 2.85, 6.72], "Sr77": [6.48, 11.13, 7.47], "Sr78": [7.74, 10.49, 0.47], "Sr79": [8.44, 6.26, 11.23], "Sr81": [4.29, 10.96, 11.35], "Sr82": [1.72, 2.47, 0.87], "Sr84": [9.96, 2.86, 11.66], "Ti85": [7.48, 1.75, 9.72], "Ti88": [3.36, 3.44, 3.78], "Ti91": [8.04, 8.72, 9.19], "Ti96": [6.35, 4.57, 8.96], "Ti97": [5.34, 2.38, 6.46], "Ti100": [5.0, 8.06, 1.56], "Ti101": [3.41, 6.81, 3.82], "Ti105": [6.2, 5.34, 6.11], "C106": [4.56, 1.78, 2.1]}}, {"charge": "+2", "unpaired_electrons": 0, "carriers": "on or beside the defect", "lowest_of_the_charges_tried_at_fermi_levels": "unknown, as one charge has no reliable energy", "formation_energy_in_r2scan_ev": -2.84, "correction_included_in_hse06_ev": 0.4, "bonds_of_the_added_C": "O at 1.29, O at 1.31, Sr at 2.79 Å", "unpaired_electrons_tried_in_either_method": [0, 2], "starts": {"HSE06": 2, "r²SCAN": 47}, "largest_force_ev_per_angstrom": 0.032, "relaxed_positions_of_atoms_that_moved_over_0.15_angstrom": {"O1": [4.37, 10.5, 6.06], "O2": [10.33, 4.24, 7.2], "O3": [7.27, 6.57, 5.49], "O4": [7.76, 3.51, 10.05], "O5": [8.07, 11.55, 3.04], "O6": [7.52, 4.93, 7.54], "O8": [5.95, 0.82, 9.98], "O9": [1.27, 5.97, 6.27], "O10": [5.68, 9.64, 1.48], "O12": [8.98, 8.79, 3.35], "O13": [4.13, 3.54, 2.17], "O16": [2.21, 8.08, 4.53], "O18": [10.89, 3.37, 2.16], "O20": [3.88, 1.71, 7.62], "O21": [8.37, 1.01, 8.24], "O22": [5.31, 0.66, 1.54], "O23": [1.71, 2.46, 3.56], "O24": [10.91, 5.16, 11.05], "O25": [8.01, 3.97, 2.09], "O26": [9.26, 7.41, 9.22], "O27": [6.75, 8.69, 7.96], "O28": [6.08, 1.05, 5.6], "O31": [1.33, 4.26, 8.91], "O32": [3.24, 1.33, 10.38], "O33": [2.76, 9.74, 2.33], "O34": [6.42, 3.67, 5.4], "O36": [10.83, 11.63, 7.71], "O38": [9.28, 2.43, 4.32], "O39": [9.97, 9.62, 0.57], "O42": [8.72, 0.92, 10.79], "O43": [7.2, 8.63, 10.76], "O44": [8.96, 10.31, 9.3], "O46": [4.75, 3.67, 9.86], "O50": [6.25, 2.59, 8.02], "O53": [9.98, 10.8, 5.34], "O57": [7.11, 10.0, 5.21], "O58": [4.12, 1.0, 3.31], "O59": [4.88, 8.03, 3.53], "O60": [6.28, 5.86, 10.14], "O61": [2.32, 5.15, 3.72], "O62": [5.12, 5.41, 7.71], "O63": [9.89, 5.31, 4.04], "Sr64": [5.27, 10.61, 3.64], "Sr67": [7.81, 6.57, 3.14], "Sr68": [4.37, 5.06, 0.37], "Sr70": [3.0, 4.5, 7.17], "Sr71": [9.33, 6.45, 6.94], "Sr72": [0.32, 4.19, 4.91], "Sr73": [6.65, 2.13, 3.21], "Sr74": [8.49, 2.79, 6.59], "Sr75": [2.65, 0.84, 5.39], "Sr77": [6.52, 11.13, 7.46], "Sr78": [7.67, 10.59, 0.57], "Sr79": [8.42, 6.2, 11.28], "Sr81": [4.27, 10.99, 11.45], "Sr84": [10.09, 2.84, 11.6], "Ti85": [7.52, 1.75, 9.68], "Ti87": [4.57, 1.96, 9.35], "Ti88": [3.17, 3.51, 3.64], "Ti89": [9.45, 3.8, 3.15], "Ti91": [8.03, 8.73, 9.24], "Ti96": [6.34, 4.55, 8.98], "Ti97": [5.33, 2.37, 6.38], "Ti101": [3.36, 6.82, 3.9], "Ti105": [6.19, 5.32, 6.14], "C106": [4.13, 0.9, 2.0]}}, {"charge": "+1", "unpaired_electrons": 1, "carriers": "some trapped elsewhere in the film", "lowest_of_the_charges_tried_at_fermi_levels": "unknown, as one charge has no reliable energy", "formation_energy_in_r2scan_ev": 0.89, "correction_included_in_hse06_ev": 0.21, "bonds_of_the_added_C": "O at 1.29, O at 1.31, Sr at 2.78 Å", "atoms_with_most_spin": [{"atom": "Ti94", "spin": 0.85, "from_the_added_atom_angstrom": 6.2, "bonds": "O at 1.91, O at 1.95, O at 2.02, O at 2.04, O at 2.10 Å"}], "other_minima": [{"uncorrected_energy_over_this_in_hse06_ev": 0.55, "unpaired_electrons": 1, "carriers": "on or beside the defect"}], "unpaired_electrons_tried_in_either_method": [1], "starts": {"HSE06": 2, "r²SCAN": 38}, "largest_force_ev_per_angstrom": 0.011, "relaxed_positions_of_atoms_that_moved_over_0.15_angstrom": {"O1": [4.4, 10.51, 6.05], "O2": [10.33, 4.27, 7.19], "O3": [7.28, 6.57, 5.47], "O4": [7.72, 3.55, 10.05], "O5": [7.99, 11.56, 3.0], "O6": [7.52, 4.95, 7.52], "O8": [5.92, 0.86, 9.99], "O9": [1.4, 5.89, 6.3], "O10": [5.68, 9.67, 1.44], "O12": [9.0, 8.8, 3.32], "O13": [4.17, 3.56, 2.19], "O16": [2.24, 8.08, 4.48], "O17": [1.52, 9.93, -0.1], "O18": [10.92, 3.36, 2.17], "O20": [3.87, 1.71, 7.61], "O21": [8.33, 1.05, 8.26], "O22": [5.28, 0.68, 1.52], "O23": [1.74, 2.48, 3.56], "O24": [10.9, 5.16, 11.07], "O25": [8.05, 3.96, 2.08], "O26": [9.29, 7.42, 9.22], "O27": [6.77, 8.66, 7.95], "O28": [6.11, 1.05, 5.6], "O31": [1.31, 4.2, 8.96], "O32": [3.22, 1.36, 10.38], "O33": [2.78, 9.73, 2.23], "O34": [6.43, 3.67, 5.38], "O36": [10.76, 11.63, 7.71], "O38": [9.29, 2.43, 4.32], "O42": [8.66, 0.97, 10.86], "O43": [7.2, 8.59, 10.75], "O44": [8.86, 10.35, 9.31], "O46": [4.68, 3.72, 9.78], "O50": [6.22, 2.63, 8.0], "O51": [1.18, 10.82, 4.58], "O53": [9.97, 10.89, 5.21], "O57": [7.13, 9.99, 5.23], "O58": [4.14, 1.0, 3.32], "O59": [4.89, 8.07, 3.49], "O60": [6.26, 5.86, 10.13], "O61": [2.33, 5.17, 3.67], "O62": [5.13, 5.48, 7.67], "O63": [9.92, 5.31, 4.04], "Sr64": [5.33, 10.63, 3.62], "Sr67": [7.83, 6.58, 3.12], "Sr68": [4.37, 5.07, 0.36], "Sr70": [3.03, 4.4, 7.32], "Sr71": [9.32, 6.48, 6.94], "Sr73": [6.68, 2.11, 3.19], "Sr74": [8.48, 2.8, 6.58], "Sr75": [2.65, 0.83, 5.37], "Sr77": [6.58, 11.11, 7.44], "Sr78": [7.68, 10.59, 0.53], "Sr79": [8.42, 6.2, 11.27], "Sr81": [4.26, 11.0, 11.44], "Ti85": [7.51, 1.77, 9.73], "Ti88": [3.2, 3.54, 3.65], "Ti89": [9.48, 3.79, 3.15], "Ti91": [8.03, 8.73, 9.24], "Ti94": [11.49, 10.34, 6.45], "Ti96": [6.34, 4.57, 8.95], "Ti97": [5.33, 2.37, 6.36], "Ti101": [3.38, 6.84, 3.86], "Ti105": [6.18, 5.33, 6.1], "C106": [4.11, 0.92, 2.01]}}, {"charge": "0", "unpaired_electrons": 2, "carriers": "on or beside the defect", "lowest_of_the_charges_tried_at_fermi_levels": "unknown, as one charge has no reliable energy", "formation_energy_in_r2scan_ev": 3.27, "bonds_of_the_added_C": "O at 1.23, Ti at 2.00, Sr at 2.88 Å", "atoms_with_most_spin": [{"atom": "C106", "spin": 0.96}, {"atom": "Ti98", "spin": 0.4, "from_the_added_atom_angstrom": 2.0, "bonds": "O at 1.75, O at 1.82, O at 1.89, C at 2.00 Å"}, {"atom": "O5", "spin": 0.35, "from_the_added_atom_angstrom": 1.2, "bonds": "C at 1.23, Sr at 2.66, Sr at 2.78, Sr at 3.02 Å"}], "other_minima": [{"uncorrected_energy_over_this_in_hse06_ev": 0.06, "unpaired_electrons": 2, "carriers": "some trapped elsewhere in the film"}], "unpaired_electrons_tried_in_either_method": [0, 2], "starts": {"HSE06": 2, "r²SCAN": 41}, "largest_force_ev_per_angstrom": 0.021, "relaxed_positions_of_atoms_that_moved_over_0.15_angstrom": {"O5": [8.57, 12.89, 2.5], "O53": [9.87, 10.23, 5.58], "Sr66": [11.15, 0.91, 3.46], "C106": [8.44, 0.12, 3.12]}}, {"charge": "−1", "unpaired_electrons": 1, "carriers": "on or beside the defect", "lowest_of_the_charges_tried_at_fermi_levels": "unknown, as one charge has no reliable energy", "formation_energy_in_r2scan_ev": 6.32, "correction_included_in_hse06_ev": 0.03, "bonds_of_the_added_C": "O at 1.29, Ti at 1.92, Sr at 2.70, Sr at 2.78 Å", "atoms_with_most_spin": [{"atom": "C106", "spin": 0.48}, {"atom": "Ti98", "spin": 0.22, "from_the_added_atom_angstrom": 1.9, "bonds": "O at 1.79, O at 1.88, O at 1.92, C at 1.92 Å"}, {"atom": "O5", "spin": 0.17, "from_the_added_atom_angstrom": 1.3, "bonds": "C at 1.29, Sr at 2.62, Sr at 2.65, Sr at 2.94 Å"}], "other_minima": [{"uncorrected_energy_over_this_in_hse06_ev": 0.34, "unpaired_electrons": 3, "carriers": "some trapped elsewhere in the film"}], "unpaired_electrons_tried_in_either_method": [1, 3], "starts": {"HSE06": 2, "r²SCAN": 39}, "largest_force_ev_per_angstrom": 0.023, "relaxed_positions_of_atoms_that_moved_over_0.15_angstrom": {"O5": [8.6, 12.9, 2.47], "O14": [6.02, 6.84, 1.51], "O33": [2.66, 9.78, 2.36], "O49": [0.12, 8.6, 6.97], "O53": [10.03, 10.22, 5.47], "O57": [7.05, 9.99, 5.18], "Sr64": [5.35, 10.97, 3.8], "C106": [8.44, 0.1, 3.13]}}, {"charge": "−2", "unpaired_electrons": 0, "carriers": "on or beside the defect", "lowest_of_the_charges_tried_at_fermi_levels": "unknown, as one charge has no reliable energy", "formation_energy_in_r2scan_ev": 10.14, "correction_included_in_hse06_ev": 0.3, "bonds_of_the_added_C": "O at 1.38, Ti at 1.86, Sr at 2.59, Sr at 2.71 Å", "other_minima": [{"uncorrected_energy_over_this_in_hse06_ev": -0.22, "unpaired_electrons": 2, "carriers": "some trapped elsewhere in the film"}, {"uncorrected_energy_over_this_in_hse06_ev": 0.28, "unpaired_electrons": 0}], "unpaired_electrons_tried_in_either_method": [0, 2], "starts": {"HSE06": 7, "r²SCAN": 37}, "largest_force_ev_per_angstrom": 0.01, "relaxed_positions_of_atoms_that_moved_over_0.15_angstrom": {"O5": [8.63, 13.1, 2.48], "O33": [2.7, 9.72, 2.33], "O38": [9.82, 2.68, 4.72], "O53": [10.05, 10.44, 5.41], "O57": [7.03, 10.01, 5.18], "O58": [4.88, 1.69, 3.7], "Sr64": [5.43, 11.08, 3.81], "Sr77": [6.66, 11.24, 7.43], "Sr84": [10.1, 2.57, 11.79], "C106": [8.44, 0.17, 3.09]}}, {"charge": "−3", "unpaired_electrons": 1, "carriers": "some trapped elsewhere in the film", "lowest_of_the_charges_tried_at_fermi_levels": "unknown, as one charge has no reliable energy", "formation_energy_in_r2scan_ev": 13.99, "bonds_of_the_added_C": "O at 1.29, Ti at 1.92, Sr at 2.72, Sr at 2.76 Å", "atoms_with_most_spin": [{"atom": "Ti101", "spin": 0.88, "from_the_added_atom_angstrom": 7.3, "bonds": "O at 1.92, O at 1.98, O at 2.05, O at 2.07, O at 2.18, O at 2.70 Å"}, {"atom": "Ti99", "spin": 0.86, "from_the_added_atom_angstrom": 6.5, "bonds": "O at 1.89, O at 1.97, O at 2.06, O at 2.11, O at 2.17, O at 2.25 Å"}, {"atom": "C106", "spin": -0.49}, {"atom": "Ti98", "spin": -0.22, "from_the_added_atom_angstrom": 1.9, "bonds": "O at 1.80, O at 1.90, C at 1.92, O at 1.92 Å"}], "other_minima": [{"uncorrected_energy_over_this_in_hse06_ev": 0.1, "unpaired_electrons": 1}, {"uncorrected_energy_over_this_in_hse06_ev": 0.19, "unpaired_electrons": 1}, {"uncorrected_energy_over_this_in_hse06_ev": 1.6, "unpaired_electrons": 1, "carriers": "on or beside the defect"}], "unpaired_electrons_tried_in_either_method": [1], "starts": {"HSE06": 5, "r²SCAN": 36}, "largest_force_ev_per_angstrom": 0.027, "relaxed_positions_of_atoms_that_moved_over_0.15_angstrom": {"O1": [4.46, 10.82, 6.19], "O2": [10.48, 4.39, 7.39], "O5": [8.59, 12.82, 2.52], "O7": [0.39, 8.01, 2.36], "O8": [5.94, 0.94, 9.27], "O10": [5.54, 9.85, 1.76], "O12": [8.68, 8.77, 2.97], "O14": [5.94, 6.86, 1.63], "O15": [4.01, 10.33, 9.05], "O16": [1.79, 8.23, 4.7], "O17": [1.49, 10.07, -0.21], "O20": [3.45, 1.67, 7.92], "O21": [8.42, 1.25, 8.57], "O22": [6.29, 0.67, 0.23], "O27": [6.75, 8.68, 8.03], "O29": [1.26, 7.22, 11.35], "O30": [11.03, 1.92, 9.3], "O32": [3.47, 1.33, 10.71], "O33": [2.49, 9.75, 2.39], "O35": [11.18, 11.04, 10.19], "O36": [10.66, 11.61, 7.42], "O41": [9.61, 6.87, 1.32], "O44": [8.83, 10.37, 8.88], "O45": [3.84, 3.03, 5.24], "O48": [1.47, 6.88, 8.76], "O49": [0.12, 8.57, 7.11], "O51": [0.97, 10.97, 4.69], "O52": [1.11, 2.69, 6.65], "O53": [10.15, 9.73, 5.35], "O54": [0.21, 0.85, 0.44], "O56": [11.22, 10.41, 2.44], "O57": [7.14, 9.93, 5.27], "O58": [5.15, 1.49, 3.65], "O59": [4.59, 8.27, 3.77], "O61": [2.25, 4.94, 3.59], "Sr64": [5.38, 10.87, 3.89], "Sr66": [11.05, 0.89, 3.41], "Sr68": [4.2, 5.45, 0.48], "Sr69": [1.7, 0.43, 9.25], "Sr72": [0.33, 4.28, 5.01], "Sr73": [6.44, 2.52, 1.81], "Sr76": [4.84, 7.97, 9.46], "Sr77": [6.79, 11.28, 7.45], "Sr80": [11.28, 8.59, 9.95], "Ti93": [1.13, 9.51, 3.41], "Ti97": [5.72, 2.42, 5.1], "Ti98": [8.63, 10.16, 4.29], "Ti99": [2.02, 8.32, 0.83], "Ti100": [4.79, 8.19, 1.91], "Ti101": [3.04, 6.92, 4.05], "Ti104": [10.14, 8.44, 1.91], "C106": [8.48, 0.03, 3.21]}}, {"charge": "−4", "unpaired_electrons": 2, "carriers": "some trapped elsewhere in the film", "lowest_of_the_charges_tried_at_fermi_levels": "unknown, as one charge has no reliable energy", "formation_energy_in_r2scan_ev": 18.14, "bonds_of_the_added_C": "O at 1.38, Ti at 1.86, Sr at 2.60, Sr at 2.72 Å", "atoms_with_most_spin": [{"atom": "Ti101", "spin": 0.88, "from_the_added_atom_angstrom": 7.4, "bonds": "O at 1.91, O at 1.99, O at 2.04, O at 2.06, O at 2.17 Å"}, {"atom": "Ti99", "spin": 0.87, "from_the_added_atom_angstrom": 6.6, "bonds": "O at 1.88, O at 1.98, O at 2.06, O at 2.10, O at 2.23, O at 2.27 Å"}], "other_minima": [{"uncorrected_energy_over_this_in_hse06_ev": 0.1, "unpaired_electrons": 2}, {"uncorrected_energy_over_this_in_hse06_ev": 0.77, "unpaired_electrons": 0}, {"uncorrected_energy_over_this_in_hse06_ev": 1.26, "unpaired_electrons": 0, "carriers": "on or beside the defect"}], "unpaired_electrons_tried_in_either_method": [0, 2], "starts": {"HSE06": 7, "r²SCAN": 37}, "largest_force_ev_per_angstrom": 0.016, "relaxed_positions_of_atoms_that_moved_over_0.15_angstrom": {"O5": [8.64, 13.12, 2.49], "O7": [0.5, 7.98, 2.39], "O8": [5.9, 0.95, 9.28], "O16": [1.9, 8.14, 4.68], "O17": [1.6, 10.06, -0.2], "O22": [6.24, 0.64, 0.24], "O29": [1.25, 7.25, 11.31], "O33": [2.65, 9.71, 2.38], "O35": [11.25, 11.12, 10.26], "O44": [9.04, 10.28, 8.86], "O53": [9.98, 10.35, 5.43], "O54": [0.2, 0.85, 0.53], "O57": [6.99, 10.0, 5.17], "O61": [2.3, 4.89, 3.55], "O63": [10.04, 5.23, 3.84], "Sr64": [5.29, 10.89, 3.77], "Sr68": [4.22, 5.35, 0.4], "Sr69": [1.55, 0.67, 9.03], "Sr77": [6.68, 11.22, 7.44], "Sr84": [10.11, 2.56, 11.76], "Ti89": [9.54, 3.63, 3.18], "C106": [8.44, 0.18, 3.08]}}]}